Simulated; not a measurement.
{"formula": "Rb2Pb4O7", "space_group": "P-1", "property": "refractive index and optical absorption", "method": {"name": "r²SCAN by independent particles, moved to HSE06's gap, without excitons, local fields, phonons or spin–orbit coupling", "program": "dft", "known_error": "In our tests on 54 crystals with direct gaps over 1.2 eV, it missed the refractive index measured below the gap by 3% on average, while Abbe numbers were about a quarter too high, and absorption near the edge was often only half the measured."}, "notes": ["If p, d or f levels of Pb form a band edge, spin–orbit coupling mixes them, which can brighten a weak or forbidden transition, though not one that parity forbids, and can shrink the spread between polarisations.", "The onsets share the error of HSE06's gap. In our tests on 150 semiconductors to which it gave 1 to 4 eV, HSE06 missed the measured gap by 0.3 eV on average, and was up to about 1 eV too narrow in ionic ones.", "Coordinates of k are in the reciprocal axes of the conventional cell.", "The remaining notes are on the crystal's structure and ground state.", "The gap in r²SCAN is typically 20 to 30% too narrow, by our tests."], "caution": "Some of these results are doubtful; see the notes after them.", "values": {"refractive_index_at_long_wavelengths": 2.12, "electronic_permittivity": 4.5, "refractive_index_at_589_nm": 2.31, "refractive_index_at_589_nm_by_polarisation": {"at 11° from b": 2.23, "along a": 2.33, "at 25° from c": 2.36}, "birefringence_at_long_wavelengths": 0.065, "birefringence_at_589_nm": 0.137, "abbe_number": null, "onset_of_direct_absorption_at_1_per_μm_eV": 2.05, "onset_above_band_gap_eV": 0.12, "onset_of_direct_absorption_at_10_per_μm_eV": 3.38, "direct_absorption_at_589_nm_per_μm": 2.0, "efficiency_of_an_ideal_solar_cell_0.5_μm_thick_by_direct_absorption_percent": 18.7}, "structure": {"cell": {"a": 6.685, "b": 7.393, "c": 10.446, "alpha": 101.59, "beta": 99.19, "gamma": 90.01}, "sites": [["Rb", "2i", 0.0764, 0.3309, 0.3148], ["Rb", "2i", 0.4185, 0.6685, 0.685], ["Pb", "2i", 0.0924, 0.8512, 0.3755], ["Pb", "2i", 0.2423, 0.1079, 0.9678], ["Pb", "2i", 0.2659, 0.6622, 0.0635], ["Pb", "2i", 0.4043, 0.1494, 0.6237], ["O", "2i", 0.0463, 0.8464, 0.1668], ["O", "2i", 0.1497, 0.9376, 0.5965], ["O", "2i", 0.1542, 0.3365, 0.6197], ["O", "2i", 0.2277, 0.8115, 0.9043], ["O", "2i", 0.3412, 0.6614, 0.3666], ["O", "2i", 0.3517, 0.0626, 0.4043], ["O", "2i", 0.4621, 0.1556, 0.8328]], "relaxed_in": "r²SCAN", "starting_structure": "a calculated one from the Materials Project"}, "ground_state": {"method": "r²SCAN", "program": "dft", "energy_above_hull_meV_per_atom": 0, "magnetic_order": "none"}, "notes_on_the_results": {"notes": ["Every transition is moved up by 0.56 eV, which makes the least direct gap 2.03 eV, as in HSE06. The band gap in HSE06 is 1.92 eV, and without phonons nothing is absorbed between the two.", "The transition across r²SCAN's least direct gap, at a point near k = (0, 0.03, −0.32), is weak: its Kane energy 2|p|²/m is 0.19 eV, as a mean over polarisations. The first transition at that point whose mean Kane energy is 1 eV or more lies 1.30 eV higher.", "Some polarisation reaches 1 per μm at 2.03 eV, and at 2.35 eV all of them do, a spread of 0.33 eV. The first polarisation lies at 39° from c and the last at 15° from b, 79° apart.", "Up to 9 eV, the mean ε₂, smoothed, has peaks of 4.2 at 4.9 eV and 4.5 at 6.3 eV.", "Light of 589 nm lies above the direct gap, so the index there is the real part of a complex one, which we haven't tested and which can change fast with the wavelength. The mean index rises by 0.0677 from 656 to 486 nm, for an Abbe number of 19.3, which doesn't count, since the crystal absorbs at or near those wavelengths.", "Sunlight (AM1.5G) offers 16.4 mA/cm² above the band gap of 1.92 eV, of which a film 500 nm thick on a mirror, with no reflection at its front, absorbs 12.6 by direct transitions. With only the radiative loss of a perfect absorber with that gap, a film's efficiency would be 18.7%."]}, "run_times": {"this_property": ["HSE06 single point with band energies (26 atoms, 36 k-points, bands at 4 k-points): 61 s on 32 vCPUs (AMD EPYC).", "r²SCAN single point with independent-particle optics, 2 runs (26 atoms, 40 k-points): 23 s (1 k-point for the optics, 36 empty bands) and 18 min (97 empty bands) on 16 vCPUs (AMD EPYC).", "Together these used 5.5 vCPU-hours."]}}